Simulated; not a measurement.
{"formula": "KTlHfTe3", "space_group": "P2_1/m", "property": "electric field gradients and quadrupole couplings", "method": {"name": "r²SCAN+rVV10", "program": "dft", "known_error": "In our tests on 74 crystals, 83 quadrupole couplings of various elements lay typically 10% from the measured ones, and within 25% four times in five, though small ones can be far off."}, "notes": ["The gradients are for atoms at rest. Vzz is the tensor's principal value of largest size. A coupling is the size of eQVzz/h, for the isotope's tabulated quadrupole moment Q (Stone, IAEA, INDC(NDS)-0833, 2021). A site's number counts its element's sites in the structure's order.", "Spin–orbit coupling is left out, which can move the gradients at and beside Tl, Hf and Te. In our tests it moved some heavy elements' by next to nothing, and Bi's in Bi₂Se₃ by over half.", "We haven't compared a gradient at Tl with measurement, so the known error doesn't cover it.", "The remaining notes are on the crystal's structure and ground state.", "Without spin–orbit coupling, a narrow gap in r²SCAN+rVV10 of a compound of Sb, Te, Hg or Tl can be too wide as well as too narrow."], "values": {"sites": {"K": {"Vzz_1e21_V_per_m2": 0.93, "asymmetry": 0.54, "Vzz_axis": "along b", "isotope": "39K", "quadrupole_coupling_size_MHz": 1.36, "highest_NQR_line_MHz": 0.71}, "Tl": {"Vzz_1e21_V_per_m2": -6.96, "asymmetry": 0.5}, "Hf": {"Vzz_1e21_V_per_m2": -6.13, "asymmetry": 0.08, "isotope": "177Hf", "quadrupole_coupling_size_MHz": 499, "highest_NQR_line_MHz": 107}, "Te1": {"Vzz_1e21_V_per_m2": -1.92, "asymmetry": 0.03}, "Te2": {"Vzz_1e21_V_per_m2": 5.52, "asymmetry": 0.7}, "Te3": {"Vzz_1e21_V_per_m2": 7.59, "asymmetry": 0.22}}}, "structure": {"cell": {"a": 8.482, "b": 4.21, "c": 11.324, "beta": 95.69}, "sites": [["K", "2e", 0.2467, 0.25, 0.4806], ["Tl", "2e", 0.9384, 0.25, 0.8558], ["Hf", "2e", 0.5933, 0.25, 0.1699], ["Te", "2e", 0.3102, 0.25, 0.9868], ["Te", "2e", 0.5608, 0.25, 0.7063], ["Te", "2e", 0.8841, 0.25, 0.3059]], "relaxed_in": "r²SCAN+rVV10", "starting_structure": "a calculated one from the Open Quantum Materials Database"}, "ground_state": {"method": "r²SCAN+rVV10", "program": "dft", "energy_above_hull_meV_per_atom": 0, "magnetic_order": "none"}, "run_times": {"this_property": ["r²SCAN+rVV10 single point with electric field gradients (12 atoms, 100 k-points): 10 s on 16 vCPUs (AMD EPYC)."]}}